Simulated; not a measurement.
{"property": "binding of a point defect to a dislocation", "host": "SiC", "host_structure": "zinc-blende", "dislocation": "30° Shockley partial", "burgers_vector": "1/6⟨112⟩, 1.78 Å long", "line": "⟨110⟩", "glide_plane": "{111}", "core": "C core", "form": "glide set, with its core atoms paired along the line", "defect": "B in place of Si", "series": ["Substitutes for Si, and its vacancy, at the 30° Shockley partial (C core) in 3C-SiC, by defect", "B in place of Si at the dislocations of 3C-SiC, by dislocation"], "definition": "The defect's energy in the perfect crystal less that at its best place found at the core, each over the same cell without it, so that a positive value means attraction. The defect is defined by the atoms added and removed, and may take any shape. The main value has the Fermi level at the middle of each method's own gap, and on each side the charge that HSE06 makes stable there, among those found. The cores' own bands keep their filling.", "cell": "A periodic cell of 576 atoms, 12.3 Å long along the line, has two straight dislocations of opposite sign, joined by a ribbon of intrinsic stacking fault. Each lies 15 Å from the nearest other, and the cell was strained to cancel its mean stress, except along the line. The two cores are chemically unlike. One dislocation takes the defect.", "method": "Plane-wave PAW DFT in our DFT code, at 0 K, with no vibrations or spin–orbit coupling. Every run has a cutoff of 330 eV (the middle of its fade, and below the program's default for many elements) and Gaussian smearing of 0.01 eV. r²SCAN relaxed the structures, at its own lattice. The values in HSE06 and a dielectric-dependent r²SCAN hybrid (15.3% exact exchange, which is 1/ε∞ in r²SCAN) are single points on those. Each supercell's energy follows our DFT code's search for lower electronic states, magnetic ones included. The reference is a perfect supercell of 576 atoms with the same length along the line. Forces are under 0.02 eV/Å, at the k-point (¼, ¼, ¼). Charged cells have Kumagai and Oba's correction, with r²SCAN's static permittivity (a mean of 9.8), and the two cells are aligned by the potential at the atoms farthest from the cores. A charge counts only where our own test finds its carriers bound to the defect, and not spread through the cell or along a core. A carrier that only a hybrid's own relaxation would trap is missed.", "search": "At the core the learned potential PET-MAD made 67 relaxations, from unlike sites and from random leaps. At each charge of the main search another learned potential relaxed 47 starts. DFT relaxed 20 structures: the lowest of those and some sites picked for their strain or bonding, and at other charges its own lowest and some with a bond opened. The perfect crystal was searched likewise, with 9 in DFT.", "known_errors": "This kind of calculation missed its small check against measurements. In Si, r²SCAN binds neutral O 44% and neutral B 90% more strongly than measured, and neutral Au 53% more weakly, though measurements average over sites. A weaker check of sites, mostly against images of nitride alloys, passed with 9 of 10: in eight cases in GaN, AlN and diamond (four from one experiment) r²SCAN puts the solute on the observed side of the core, as its size alone would, and in GaN it picks the dislocation that gathers more Al, but not the one that gathers more Mg. Binding energies in other hosts, and the charge levels, are unchecked. In 15 repeats, a cell with 1.8 times the atoms changed r²SCAN's binding by 0.025 eV (3%) on average, and by up to 0.08 eV (20%) for a charged dopant in GaAs. In 5, a longer line changed it by 0.016 eV (1%) on average. In 29 random cases, two searches from different seeds, one twice as wide and neither with exchanges of atoms, gave main values within 0.05 eV in 25. For a vacancy and an interstitial in SiC they differed by 0.6 and 0.7 eV (19 and 66%). In 6 cases the energy at some charge differed by over 0.1 eV, so the other charges and the levels are less sure. On 67 bindings in 14 semiconductors, r²SCAN in VASP differed by 0.024 eV (2%) on average, and at most by 0.18 eV (43%), for Cu in InP. That leaves out five in which VASP ended in another spin state, and those in which it gave no value. In 58 tests of r²SCAN, PBEsol and RPBE on small cells, these settings gave forces within 0.5% of those at 600 eV with the default cores.", "charge": {"at_the_core": -1, "in_the_perfect_crystal": -1}, "binding_energy_eV": {"r²SCAN": 0.36, "HSE06": 0.34, "dielectric-dependent r²SCAN hybrid": 0.36}, "agreement": "All find attraction. They span 0.02 eV, or 6% of their mean size.", "by_charge": {"+3": {"r²SCAN at the core": "changes the other dislocation's bonds, probably by passing carriers to it", "r²SCAN in the perfect crystal": "leaves holes in a band"}, "+1": {"r²SCAN at the core": "3 C at 1.59–1.72 Å, 0.0 μB", "r²SCAN in the perfect crystal": "4 C at 1.73–1.84 Å, 0.0 μB", "binding_eV": {"r²SCAN": 1.08, "HSE06": 1.74}}, "0": {"r²SCAN at the core": "3 C at 1.61–1.71 Å, 1.0 μB", "r²SCAN in the perfect crystal": "3 C at 1.66 Å, 1.0 μB", "binding_eV": {"r²SCAN": 0.74, "HSE06": 0.81}}, "−1": {"r²SCAN at the core": "4 C at 1.67–1.90 Å, 0.0 μB", "r²SCAN in the perfect crystal": "4 C at 1.77 Å, 0.0 μB", "binding_eV": {"r²SCAN": 0.36, "HSE06": 0.34}}}, "charge_levels": {"about": "Transitions between the charges that count, in eV above the perfect crystal's valence edge, so with no shallow, hydrogen-like ones. HSE06 has only the charges that r²SCAN makes stable in or near its gap, at the core or in the crystal. The core's are given only within the window in which the clean core stays neutral, as judged by the clean array's bands and by opening a bond to trap two carriers.", "r²SCAN": {"crystal's_gap": 1.72, "in_the_perfect_crystal": {"+1/0": 0.01, "0/−1": 0.13}, "window": [0.49, 1.72], "at_the_core": "none found", "binding_eV_with_the_Fermi_level_at_the_window's_ends": [0.37, 0.36]}, "HSE06": {"crystal's_gap": 2.23, "in_the_perfect_crystal": {"0/−1": 0.39}, "window": [0.53, 2.23], "at_the_core": {"+1/0": 0.75, "0/−1": 0.86}, "binding_eV_with_the_Fermi_level_at_the_window's_ends": [0.89, 0.34]}}, "by_place": {"about": "r²SCAN's binding at each unlike place that it relaxed, with the charge −1 there and in the perfect crystal.", "columns": ["x from the core's middle (Å)", "y", "the clean site's volume (% over the crystal's)", "nearest atoms", "binding (eV)"], "rows": [[-0.2, -2.3, 0.4, "4 C at 1.67–1.90 Å", 0.36], [0.7, -4.8, -3.4, "4 C at 1.67–1.78 Å", 0.31], [-0.2, -2.3, 0.7, "4 C at 1.74–1.77 Å", 0.29], [1.5, 0.2, -0.3, "4 C at 1.66–1.85 Å", 0.22], [-6.4, -7.3, 0.1, "4 C at 1.76–1.78 Å", 0.02, "between the dislocations"], [1.4, 0.2, 10.7, "4 C at 1.75–1.83 Å", -0.26]]}, "structures_in_r²SCAN": {"about": "Of the main states. Atoms are given in Å from the guest, with z along the line, and at the core y normal to {111}. The crystal's nearest neighbours are 1.89 Å apart. A Löwdin charge depends on its basis, and suits only a comparison of the two places.", "clean_core": {"period_ang": 6.16, "in_6.16_ang_of_line": {"rings_of_3_4_5_or_7_atoms": {"5": 3}, "atoms_without_their_four_usual_neighbours": {"C bonded to 1 C and 3 Si": 2}}, "shortest_and_longest_bonds_ang": {"Si–C": [1.81, 1.98], "C–C": [1.74, 1.74]}, "least_and_greatest_bond_angle_deg": [89, 128]}, "at_the_core": {"ang_from_the_core's_middle": 2.3, "side": "the extra half-plane's (compressed)", "clean_site's_Voronoi_volume_percent_over_the_crystal's": 0.4, "clean_site's_neighbours": {"C": 4}, "electron's_potential_energy_at_the_clean_site_over_the_far_atoms'_eV": 0.08, "nearest_atoms": "4 C at 1.67–1.90 Å", "ang_off_its_site": 0.08, "host_atoms_that_moved_over_0.3_bonds": 0, "Lowdin_charge_e": 0.09, "moment_added_to_the_cell_muB": 0.0, "charge_correction_eV": 0.09, "atoms": ["B 0.00 0.00 0.00", "C 0.89 -0.66 1.25", "C -1.62 -0.56 -0.02", "C 0.01 1.68 0.45", "C 0.82 -0.49 -1.64", "Si 0.04 -0.01 2.78", "C 0.04 1.79 2.22", "Si 2.61 0.04 1.18", "Si -2.49 0.06 -1.53", "Si 0.92 -2.48 1.33", "Si -1.72 -2.42 -0.08", "Si 1.57 2.50 -0.37", "Si -2.57 0.06 1.51", "Si -1.57 2.54 0.18", "Si 0.89 -2.38 -1.71", "Si 2.58 0.07 -1.85", "Si 0.05 0.00 -3.29"]}, "in_the_perfect_crystal": {"nearest_atoms": "4 C at 1.77 Å", "ang_off_its_site": 0.0, "host_atoms_that_moved_over_0.3_bonds": 0, "Lowdin_charge_e": 0.1, "moment_added_to_the_cell_muB": 0.0, "charge_correction_eV": 0.1, "atoms": ["B 0.00 0.00 0.00", "C -1.67 -0.59 0.00", "C 0.00 1.77 0.00", "C 0.83 -0.59 1.44", "C 0.83 -0.59 -1.44", "Si -0.87 2.47 -1.51", "Si -0.87 2.47 1.51", "Si -2.62 0.00 1.51", "Si -2.62 0.00 -1.51", "Si 1.74 2.47 0.00", "Si -1.75 -2.47 0.00", "Si 0.88 -2.47 1.52", "Si 2.62 0.00 -1.52", "Si 2.62 0.00 1.52", "Si 0.88 -2.47 -1.52", "Si 0.01 0.00 3.03", "Si 0.01 0.00 -3.03"]}}, "run_times": ["r²SCAN relaxation of the host alone in the dipole's cell, with a search for lower electronic states, in our DFT code (576 atoms): 290 s on 16 vCPUs (AMD EPYC).", "a search of a defect's sites and shapes, with the learned potential PET-MAD, 2 runs (576 atoms): 280 to 308 s each on 16 vCPUs (AMD EPYC).", "r²SCAN relaxation of the defect in the dipole's cell, with a search for lower electronic states, in our DFT code, 20 runs (576 atoms): 19 to 108 s each on one H100.", "relaxations with a learned potential, and not DFT, 8 runs (576 atoms): 5 to 15 s each on one shared H100.", "HSE06 single point of the defect in the dipole's cell, with a search for lower electronic states, in our DFT code, 4 runs (576 atoms): 29 to 34 s each on one H100.", "HSE06 single point of the host alone in the dipole's cell, with a search for lower electronic states, in our DFT code (576 atoms): 27 s on one H200.", "r²SCAN relaxation of carriers that the clean core traps, in the dipole's cell, with a search for lower electronic states, in our DFT code, 2 runs (576 atoms): 24 to 25 s each on one H100.", "HSE06 single point of carriers that the clean core traps, in the dipole's cell, with a search for lower electronic states, in our DFT code (576 atoms): 36 s on one H100.", "dielectric-dependent r²SCAN hybrid single point of the defect in the dipole's cell, with a search for lower electronic states, in our DFT code (576 atoms): 43 s on one H100.", "dielectric-dependent r²SCAN hybrid single point of the host alone in the dipole's cell, with a search for lower electronic states, in our DFT code (576 atoms): 38 s on one H200.", "r²SCAN relaxation of the host alone in the perfect supercell, with a search for lower electronic states, in our DFT code (576 atoms): 245 s on 16 vCPUs (AMD EPYC).", "r²SCAN relaxation of the defect in the perfect supercell, with a search for lower electronic states, in our DFT code, 9 runs (576 atoms): 19 to 35 s each on one H100.", "HSE06 single point of the defect in the perfect supercell, with a search for lower electronic states, in our DFT code, 3 runs (576 atoms): 31 to 69 s each on one H100.", "HSE06 single point of the host alone in the perfect supercell, with a search for lower electronic states, in our DFT code (576 atoms): 29 s on one H200.", "dielectric-dependent r²SCAN hybrid single point of the defect in the perfect supercell, with a search for lower electronic states, in our DFT code (576 atoms): 39 s on one H100.", "dielectric-dependent r²SCAN hybrid single point of the host alone in the perfect supercell, with a search for lower electronic states, in our DFT code (576 atoms): 36 s on one H200."]}